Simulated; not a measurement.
{"material": "amorphous Ti₀.₇Y₀.₃O₁.₈₅ on 4H-SiC", "family": "amorphous insulators on GaN and silicon carbide", "design": {"channel": "4H-SiC", "host": "Ti", "guest": "Y", "share": 0.3, "nitrogen": 0}, "what": "one cell of amorphous Ti₀.₇Y₀.₃O₁.₈₅", "formula": "Ti24Y10O63", "method": "Quenched from the melt with the learned potential PET-MAD, which also gave the vibrations, and relaxed with its cell in r²SCAN (our DFT code). The gap with vibrations is from one snapshot, so its difference from the gap at rest is noisy. A gap is at Γ. It passes over one filled level for every 20 anions, and up to as many empty ones that are spread over fewer than ten atoms. Our DFT code is version 0.2.0, and VASP is version 6.6.1, in our patched build r10. PET-MAD gives forces in two ways, as the gradient of its energy and by a quicker direct prediction, which needn't agree with it. This cell was quenched with the gradient, and the glasses in the method's own check against measurements with the direct forces. The optical permittivity is from r²SCAN in VASP.", "check_against_measurements": {"summary": "Barriers for holes were compared with 18 photoemission values from three groups, mostly of simple oxides on GaN. A change of insulator within one group's values was 0.63 eV off, against 1.03 eV for predicting no change, but among the metal oxides alone it was hardly better than predicting no change. Barriers for electrons failed the same check (1.6 eV off, no better than no change), and oxynitrides, the interface's own dipole and the other properties are unchecked.", "properties": {"barrier for holes": {"bar": "missed, with an error in a change of 0.63 eV, where 0.5 was allowed and predicting no change gives 1.03", "least_change_taken_as_resolved": "0.65 eV"}}, "failed": {"barrier for electrons": "an error in a change of 1.63 eV, against a bar of 0.50 and 1.60 for predicting no change"}}, "known_limit": "Against 12 measured cases on GaN and SiC, ten of this method's conduction edges were within about 0.8 eV, as often high as low. MgO's was about 3 eV too low, and that of an oxide of Al and Ti 1.5 eV too high. So a change in the barrier for electrons between insulators was no better than predicting none.", "caveats": ["By our own rule, a cell is partly crystallised if its cations' strongest Bragg peak is over half a perfect crystal's. Glassy ones have 0.15 to 0.4 of it, and some lie between.", "The hybrid's gaps of these glasses can miss those of real films by about 2 eV either way. Silica's is 9.9 eV against a measured 8.9 (Afanas'ev and Stesmans, 2000), and MgO's barriers on GaN are 2.3 eV for holes and 0.1 for electrons, against a measured 1.2 and 2.8 (Supardan and colleagues, 2019)."], "quench_ps": 14.1, "partly_crystallised": false, "density_g_cm3": 3.943, "optical_permittivity_zz": 4.434, "gap_ev": {"r2scan": 3.402, "hse06": 4.566, "dielectric_dependent_pbe0": 5.099, "dielectric_dependent_pbe0_with_vibrations": 4.909}, "cations": {"Ti": {"anions_around": 5.167, "median_bond_angstrom": 1.904}, "Y": {"anions_around": 7.2, "median_bond_angstrom": 2.344}}, "largest_force_left_ev_angstrom": 0.044, "structure_from_learned_potential": {"lattice_angstrom": [[10.858, 0.0, 0.0], [0.0, 10.858, 0.0], [0.0, 0.0, 10.858]], "sites_fractional": [["O", 0.6329, 0.8249, 0.4345], ["Ti", 0.4099, 0.4597, 0.9852], ["O", 0.0867, 0.6821, 0.6556], ["O", 0.2969, 0.4137, 0.1014], ["Ti", 0.9309, 0.1234, 0.1289], ["O", 0.8048, 0.8264, 0.6687], ["O", 0.3688, 0.4582, 0.5836], ["Y", 0.6926, 0.2701, 0.9864], ["O", 0.2571, 0.2778, 0.2811], ["O", 0.2215, 0.9019, 0.1571], ["O", 0.457, 0.9757, 0.3266], ["O", 0.4988, 0.1223, 0.668], ["O", 0.4871, 0.7194, 0.2667], ["O", 0.8467, 0.1022, 0.9924], ["Ti", 0.1566, 0.8013, 0.7624], ["Ti", 0.8999, 0.444, 0.8823], ["O", 0.6904, 0.5762, 0.3826], ["O", 0.4797, 0.6131, 0.0059], ["Ti", 0.6479, 0.1863, 0.7261], ["O", 0.8896, 0.3586, 0.5721], ["O", 0.8918, 0.355, 0.0341], ["O", 0.7296, 0.4856, 0.9573], ["Ti", 0.3901, 0.2815, 0.1793], ["Ti", 0.9602, 0.2559, 0.6969], ["Ti", 0.0678, 0.0301, 0.5813], ["O", 0.9257, 0.5072, 0.2508], ["O", 0.6098, 0.4366, 0.5774], ["O", 0.4973, 0.3264, 0.0343], ["O", 0.2925, 0.5252, 0.3583], ["O", 0.6278, 0.1395, 0.1543], ["O", 0.8466, 0.2074, 0.2576], ["O", 0.5448, 0.607, 0.7401], ["Y", 0.79, 0.9481, 0.4929], ["Ti", 0.6575, 0.7295, 0.3046], ["O", 0.2684, 0.0285, 0.917], ["O", 0.6714, 0.89, 0.2015], ["Ti", 0.4282, 0.8222, 0.4093], ["O", 0.1781, 0.9425, 0.6759], ["O", 0.1862, 0.6325, 0.1221], ["Ti", 0.8237, 0.8327, 0.1258], ["Y", 0.0841, 0.8696, 0.3128], ["O", 0.8739, 0.605, 0.5341], ["O", 0.4492, 0.9108, 0.5639], ["O", 0.9129, 0.1212, 0.4859], ["O", 0.5719, 0.331, 0.7893], ["Y", 0.4804, 0.4921, 0.4131], ["Y", 0.4529, 0.0055, 0.8462], ["O", 0.0617, 0.3245, 0.3801], ["O", 0.7492, 0.3466, 0.403], ["O", 0.7755, 0.8379, 0.9677], ["Y", 0.6581, 0.6717, 0.9069], ["Ti", 0.913, 0.7026, 0.6908], ["Y", 0.1497, 0.463, 0.2424], ["O", 0.5067, 0.317, 0.3002], ["O", 0.382, 0.1198, 0.1327], ["Y", 0.3537, 0.7491, 0.0957], ["O", 0.5446, 0.8366, 0.7984], ["Ti", 0.0797, 0.6931, 0.0105], ["Ti", 0.4725, 0.7514, 0.6707], ["O", 0.6952, 0.3824, 0.1751], ["Ti", 0.9101, 0.2659, 0.4145], ["O", 0.1478, 0.0538, 0.4085], ["Ti", 0.537, 0.9958, 0.1755], ["Ti", 0.7564, 0.4691, 0.5201], ["O", 0.9869, 0.7753, 0.121], ["Ti", 0.8035, 0.4889, 0.124], ["Ti", 0.4751, 0.451, 0.7113], ["O", 0.3145, 0.7317, 0.7016], ["Ti", 0.235, 0.0462, 0.0738], ["Ti", 0.6657, 0.239, 0.2927], ["Ti", 0.9141, 0.6315, 0.3688], ["O", 0.027, 0.3688, 0.7946], ["O", 0.4511, 0.6768, 0.5089], ["O", 0.474, 0.9139, 0.0445], ["O", 0.9866, 0.5612, 0.9696], ["Ti", 0.4825, 0.0743, 0.5014], ["O", 0.266, 0.8035, 0.4048], ["O", 0.9177, 0.9735, 0.2025], ["Y", 0.2369, 0.6288, 0.5215], ["O", 0.7444, 0.6635, 0.1357], ["O", 0.3546, 0.4503, 0.8331], ["O", 0.0735, 0.6597, 0.3769], ["O", 0.0968, 0.1373, 0.1036], ["Ti", 0.1977, 0.208, 0.4332], ["O", 0.6327, 0.101, 0.8711], ["O", 0.6308, 0.1206, 0.4198], ["O", 0.8459, 0.7783, 0.3268], ["O", 0.9907, 0.8995, 0.5045], ["O", 0.9775, 0.0825, 0.7262], ["O", 0.2147, 0.7622, 0.923], ["O", 0.3616, 0.177, 0.4759], ["Y", 0.8298, 0.9764, 0.822], ["O", 0.1166, 0.2094, 0.588], ["O", 0.7402, 0.0659, 0.6535], ["O", 0.9934, 0.8041, 0.8269], ["O", 0.8346, 0.5868, 0.7794], ["O", 0.81, 0.2778, 0.7923]]}, "structure_after_r2scan": {"lattice_angstrom": [[10.999, 0.187, -0.172], [0.187, 10.815, 0.154], [-0.172, 0.154, 10.791]], "sites_fractional": [["O", 0.6373, 0.8229, 0.4336], ["Ti", 0.3967, 0.4767, 0.9846], ["O", 0.0982, 0.6755, 0.6536], ["O", 0.2848, 0.4231, 0.0951], ["Ti", 0.9257, 0.1532, 0.1155], ["O", 0.8227, 0.8199, 0.6764], ["O", 0.3854, 0.4551, 0.58], ["Y", 0.6804, 0.2788, 0.9802], ["O", 0.2504, 0.2805, 0.2748], ["O", 0.2125, 0.9178, 0.1494], ["O", 0.4555, 0.9721, 0.3184], ["O", 0.4863, 0.1269, 0.6638], ["O", 0.4911, 0.7134, 0.272], ["O", 0.8373, 0.1072, 0.9892], ["Ti", 0.1679, 0.7875, 0.7652], ["Ti", 0.9234, 0.4426, 0.9054], ["O", 0.7014, 0.5768, 0.3787], ["O", 0.4709, 0.6239, 0.015], ["Ti", 0.6384, 0.1763, 0.7228], ["O", 0.9032, 0.3598, 0.569], ["O", 0.8842, 0.3382, 0.0486], ["O", 0.7476, 0.4976, 0.9599], ["Ti", 0.3819, 0.2904, 0.178], ["Ti", 0.9509, 0.2411, 0.6993], ["Ti", 0.0661, 0.0234, 0.5774], ["O", 0.9219, 0.5092, 0.2537], ["O", 0.6236, 0.4541, 0.5845], ["O", 0.4904, 0.3446, 0.0329], ["O", 0.2982, 0.5223, 0.3569], ["O", 0.6209, 0.1478, 0.1492], ["O", 0.8371, 0.2033, 0.2613], ["O", 0.5552, 0.6114, 0.7541], ["Y", 0.7916, 0.9389, 0.497], ["Ti", 0.6595, 0.732, 0.2995], ["O", 0.2609, 0.0378, 0.9115], ["O", 0.6703, 0.8959, 0.1992], ["Ti", 0.4334, 0.8204, 0.4093], ["O", 0.1772, 0.9311, 0.6773], ["O", 0.1879, 0.652, 0.139], ["Ti", 0.8308, 0.8593, 0.1325], ["Y", 0.0863, 0.8686, 0.305], ["O", 0.8804, 0.6072, 0.5336], ["O", 0.4504, 0.909, 0.5619], ["O", 0.9039, 0.1188, 0.4988], ["O", 0.5757, 0.3289, 0.7916], ["Y", 0.4888, 0.4968, 0.4087], ["Y", 0.4424, 0.0117, 0.8446], ["O", 0.0535, 0.3159, 0.3673], ["O", 0.743, 0.3407, 0.411], ["O", 0.7757, 0.8456, 0.9716], ["Y", 0.6441, 0.6884, 0.9334], ["Ti", 0.93, 0.6893, 0.6943], ["Y", 0.1473, 0.471, 0.2408], ["O", 0.5007, 0.321, 0.2992], ["O", 0.3772, 0.131, 0.1227], ["Y", 0.3486, 0.761, 0.1076], ["O", 0.5401, 0.842, 0.8038], ["Ti", 0.0814, 0.6968, 0.011], ["Ti", 0.4769, 0.7513, 0.6767], ["O", 0.6835, 0.3862, 0.1746], ["Ti", 0.907, 0.2616, 0.4151], ["O", 0.1397, 0.0492, 0.3994], ["Ti", 0.5332, 0.0041, 0.1713], ["Ti", 0.7649, 0.4707, 0.52], ["O", 0.9802, 0.771, 0.118], ["Ti", 0.7901, 0.4936, 0.1337], ["Ti", 0.4863, 0.4579, 0.7137], ["O", 0.3222, 0.7242, 0.7043], ["Ti", 0.2277, 0.0633, 0.0661], ["Ti", 0.6616, 0.2389, 0.2923], ["Ti", 0.9187, 0.6334, 0.3683], ["O", 0.0166, 0.3355, 0.8169], ["O", 0.4581, 0.6761, 0.5146], ["O", 0.4706, 0.9186, 0.0435], ["O", 0.0228, 0.539, 0.994], ["Ti", 0.4821, 0.0714, 0.499], ["O", 0.2729, 0.8001, 0.394], ["O", 0.9247, 0.9858, 0.1919], ["Y", 0.2473, 0.6259, 0.5187], ["O", 0.7271, 0.6613, 0.1369], ["O", 0.3606, 0.4652, 0.8247], ["O", 0.0771, 0.655, 0.3776], ["O", 0.0873, 0.1557, 0.0864], ["Ti", 0.1895, 0.2006, 0.4258], ["O", 0.6234, 0.0991, 0.8722], ["O", 0.6244, 0.1183, 0.4149], ["O", 0.8478, 0.7826, 0.3176], ["O", 0.9934, 0.8953, 0.4957], ["O", 0.9766, 0.0663, 0.7243], ["O", 0.226, 0.7547, 0.93], ["O", 0.3551, 0.1662, 0.4637], ["Y", 0.8231, 0.9779, 0.8216], ["O", 0.1163, 0.197, 0.582], ["O", 0.7171, 0.0447, 0.6507], ["O", 0.0106, 0.7738, 0.8402], ["O", 0.8728, 0.5616, 0.7793], ["O", 0.7998, 0.243, 0.7686]]}, "run_times": ["r²SCAN and HSE06 on the channel's crystal in our DFT code (8 atoms): 8 s on 16 vCPUs (Intel Xeon).", "melt and quench of the insulator on the channel with PET-MAD, 10 runs (274 atoms): 628 to 1,758 s each on 16 vCPUs (AMD EPYC, Intel Xeon).", "r²SCAN relaxation of the stack in our DFT code, 10 runs (370 atoms): 175 to 387 s each on 16 vCPUs (AMD EPYC, Intel Xeon).", "melt, quench and vibrations of the glass with PET-MAD, on its energy's gradient, 6 runs (97 atoms): 3,360 to 3,659 s each on 4 vCPUs (AMD EPYC).", "r²SCAN relaxation of the glass in our DFT code, 6 runs (97 atoms): 145 to 357 s each on 16 vCPUs (AMD EPYC).", "levels of the glass in our DFT code, once with HSE06 and twice with dielectric-dependent PBE0, 6 runs (97 atoms): 196 to 452 s each on 16 vCPUs (AMD EPYC, Intel Xeon)."]}